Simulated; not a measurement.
{"formula": "KCuPaS3", "space_group": "Cmcm", "property": "effective masses", "method": {"name": "r²SCAN without spin–orbit coupling or phonons, as the bare bands' conductivity masses, averaged over each edge's carriers at 300 K", "program": "The DFT code and BoltzTraP2 26.3.1"}, "notes": ["A carrier's mass is the harmonic mean over directions.", "The distance to the next band is the least at one k-point, among the states within 0.1 eV of the edge.", "The masses are averaged over magnetic domains.", "The moments are held in their order, which a real crystal may have lost at 300 K. Another order, even of nearly the same energy, can halve or double a heavy mass.", "Values are capped at 50 mₑ. A heavier mass is only rough, and the interpolation's noise can make it far too light.", "In reality an actinide's 5f bands are much changed by spin–orbit coupling and by correlation, which are left out, so the figures for any edge that is made of them are only a rough guide.", "The remaining notes are on the crystal's structure and ground state.", "Few compounds of Pa have been made, so a missing competing phase is likelier than usual.", "A partly filled 5f shell has several states in r²SCAN, and a calculation can end in one that is up to 0.1 eV per atom above the lowest, with another gap and another ranking of the magnetic orders.", "r²SCAN puts the filled 5f levels of protactinium too high and the empty ones too low, so the real gap may be much wider than r²SCAN's.", "With spin–orbit coupling a gap in r²SCAN is usually too narrow, so it needn't be nearer the real one than the gap without.", "r²SCAN can choose the wrong magnetic order, or give one to a crystal that really has none."], "caution": "Some of these results are doubtful; see the notes after them.", "values": {"electron_mass_mₑ": 5.9, "electron_masses_by_direction_mₑ": {"along a": 3.1, "along c": 9.0, "along b": 14}, "electron_density_of_states_mass_mₑ": 8.8, "effective_density_of_conduction_states_at_300_K_per_cm3": 6.5e+20, "distance_to_the_next_conduction_band_of_its_spin_eV": 0.0, "hole_mass_mₑ": 45, "hole_masses_by_direction_mₑ": {"along a": 23, "along c": "over 50", "along b": "over 50"}, "hole_density_of_states_mass_mₑ": 24, "effective_density_of_valence_states_at_300_K_per_cm3": 2.9e+21, "distance_to_the_next_valence_band_of_its_spin_eV": 0.0}, "structure": {"cell": {"a": 4.031, "b": 13.91, "c": 10.442}, "sites": [["K", "4c", 0, 0.2566, 0.25], ["Cu", "4c", 0, 0.5325, 0.25], ["Pa", "4a", 0, 0, 0], ["S", "4c", 0, 0.9378, 0.25], ["S", "8f", 0, 0.3754, 0.5665]], "relaxed_in": "r²SCAN", "starting_structure": "a calculated one from the Open Quantum Materials Database"}, "ground_state": {"method": "r²SCAN", "program": "dft", "energy_above_hull_meV_per_atom": 0, "magnetic_order": "antiferromagnetic"}, "notes_on_the_results": {"notes": ["Holes: 22.6 mₑ along a, 59 along c and 180 along b, with a harmonic mean of 44.8. Their density-of-states mass, with all bands and valleys, is 23.6 mₑ. At the edge's own wavevector, the next band of its spin lies 0.01 eV lower. Among the states within 0.1 eV of the edge, that vertical distance falls to zero.", "The gap of these bands, 0.72 eV, is well under HSE06's, 2.08, so their edges may be other states than the real ones, or have other shapes.", "The magnetic cell is twice as large as the crystal's primitive cell. That folds the bands, so the next band can be the same one, brought from another wavevector.", "The remaining notes are on the crystal's structure and ground state.", "The ground state's moments on protactinium are the spins alone, without the orbital moments that spin–orbit coupling brings. The real moments on protactinium, and their order, may be quite different, or they may vanish."], "on_the_method": {"known_error": "We have no test on magnets or on bands as narrow as its electrons' and holes', whose masses depend strongly on the functional, and whose real carriers often hop as small polarons."}}, "run_times": {"this_property": ["r²SCAN single point with band energies, 6 runs (24 atoms, 72 k-points, spin-polarised): from 67 s (bands at 32 k-points) to 4.5 min (bands at 320 k-points) on 16 vCPUs (Intel Xeon), summing to 16 min.", "BoltzTraP2, band interpolation and Boltzmann transport (24 atoms, 22 bands, 474 irreducible k-points): 6 s on 4 vCPUs (Intel Xeon).", "Together these used 4.4 vCPU-hours."]}}